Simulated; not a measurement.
{"compound": "Os(C6H8)(C6H6)", "formula": "C12H14Os", "g_per_mol": 348.5, "ligands_with_charges_guessed_from_their_bond_lengths": {"C6H8": "C1=CCCC=C1, bound by 4 C in the start", "C6H6": "c1ccccc1, bound by 6 C in the start"}, "crystal": "This packing is hypothetical. The start is the measured structure of Ru(C6H8)(C6H6) (at 100 K, Jipa et al., 2011, doi:10.1039/c0jm02652b; COD 7205561), with its Ru replaced by Os. A real crystal of the compound, if there is one, may pack or join in another way, which would probably make it less volatile. As it's used here, it's in P2_12_12_1 and is made of molecules, with 4 C12H14Os in a primitive cell.", "method": "Plane-wave PAW DFT in VASP 6.6.1, at 520 eV, without spin–orbit coupling. rev-vdW-DF2 relaxed the crystal, with its cell and in its starting symmetry unless a mode at Γ proved clearly unstable, and the free molecule. r²SCAN-D4, r²SCAN+rVV10 and, in all but the dearest crystals, PBE0-D4 are single points on those structures. The compound is taken to stay this crystal and to evaporate whole: melting, other crystal forms, the loss of a ligand and decomposition weren't calculated, so a value doesn't show that it can be sublimed. Each molecule is in a cube that keeps it over 9 Å from its images, with a dipole correction. The crystal's k-mesh is 3×2×1 for its energies, in a primitive cell of 5.9×7.9×19.8 Å, and repeats over at least 10.5 Å for its relaxation. PBE0's exact exchange is cut off at 7 Å in both phases. No larger or smaller molecule was tried in the vapour. Every method shares rev-vdW-DF2's harmonic vibrations. The crystal has no thermal expansion or disorder, which overstates the entropy of sublimation and the pressure. The gas is ideal, with one conformer and any mirror image. Above its melting point the real pressure is the liquid's, which is lower. The vibrations come from finite differences, of 0.007 Å in the gas and 0.007 Å in the crystal, in a cell of 432 atoms at one k-point, with Phonopy and no dipole–dipole correction. Imaginary modes count as real, and none as under 8 cm⁻¹. By our own approximation, each group that can turn has a weak further spring, so that its entropy tends to a free rotor's and doesn't grow without limit.", "known_errors": ["In a check against measurements, rev-vdW-DF2 met our marks for enthalpies and temperatures, but missed our mark for changes between like compounds. They're mostly halides, carbonyls, cyclopentadienyls and β-diketonates, with no amide or alkoxide. Some vibrations, single points and gases' shapes were redone after its first scores.", "On 69 measured crystals the enthalpy's mean error was 13% in rev-vdW-DF2, 13% in r²SCAN-D4, 19% in r²SCAN+rVV10 and 11% in PBE0-D4, with biases of +8%, +3%, +17% and +3%. Part of that is the measurements', as two of one compound differ by 13% on average, in the 39 that have several. In rev-vdW-DF2 the change between 92 like pairs was off by 14 kJ/mol (81% of its mean size), with the right sign in 40 of the 53 changes of 10 kJ/mol or more.", "On 29, the kelvins at which a measured pressure is reached were off by 8%, 12%, 8% and 12%, in that order of methods, and the pressures by a mean 1.0, 1.6, 1.0 and 1.7 powers of ten. For the 16 metal-organics, hypothetical packings included, log10 of the calculated pressure over the measured one averaged +1.2, +1.9, +0.1 and +2.4, and 9 M(acac)3's entropies of sublimation were 12 to 20% too high, which r²SCAN+rVV10's high enthalpies offset.", "Hypothetical packings were off by 24% in 25 enthalpies and 15% in 6 temperatures, in rev-vdW-DF2. The worst temperature, ZrBr4's, was off by -44%.", "A second DFT program, our DFT code, repeated 44 early crystals' static energies on the same structures. It differed by a mean 1.5% in r²SCAN+rVV10, but was always lower in rev-vdW-DF2: by 4 to 7% for compounds with carbon, and by up to 18% for halides.", "In small crystals, 680 eV (six tested) or finer grids (five) moved the static energies by 0.6% at most. Another 3 Å on the least vacuum and the mesh's least repeat (eleven) moved them by up to 0.3%, or 2% in SbI3. A larger cell for the vibrations moved six crystals' entropies by up to 1.6%, and their lowest optical modes by up to 7%, but in 39 whose first cell had forces of over 0.04 eV/Å it moved the entropy by up to 6%, and in 17 of those a low mode by 10 to 58%. ", "For a random 30 early molecules of over 35 atoms, a longer search of the gas's shapes, from another seed, gained at most 0.6 kJ/mol (0.3% of the static energy). "], "spin": {"net_unpaired_electrons": "0", "about": "No other spin of the crystal's own molecule was calculated."}, "sublimation": [{"change": "Os(C6H8)(C6H6), crystal → Os(C6H8)(C6H6), gas", "static_energy_kJ_per_mol": {"rev-vdW-DF2": 102.9, "r²SCAN-D4": 93.9, "r²SCAN+rVV10": 108.7, "PBE0-D4": 92.9, "range": "15.8 kJ/mol, 16% of their mean size"}, "enthalpy_at_298_K_kJ_per_mol": {"rev-vdW-DF2": 97.2, "r²SCAN-D4": 88.1, "r²SCAN+rVV10": 102.9, "PBE0-D4": 87.2, "range": "15.7 kJ/mol, 17% of their mean size"}, "entropy_at_298_K_and_1_bar_J_per_mol_K": 207, "zero_point_change_kJ_per_mol": -3.6}], "vapour_pressure_over_the_crystal": {"°C": [25, 50, 100, 150], "log10_Pa": {"r²SCAN-D4": [0.4, 1.6, 3.5, 4.9], "r²SCAN+rVV10": [-0.8, 1.4, 3.1], "PBE0-D4": [0.5, 1.7, 3.6, 5.0]}, "K_at_which_it_is_133_Pa_(1_Torr)": {"rev-vdW-DF2": 371, "r²SCAN-D4": 336, "r²SCAN+rVV10": 394, "PBE0-D4": 333, "range": "61 K, 17% of their mean size"}}, "parts_of_the_first_static_energy_kJ_per_mol": {"parting_the_rigid_molecules_in_rev-vdW-DF2": 104.0, "their_relaxing_in_the_gas_in_rev-vdW-DF2": -1.1, "the_D4_term_of_r²SCAN-D4": 60.3, "the_D4_term_of_PBE0-D4": 102.6}, "in_rev-vdW-DF2": {"mean_bonds_Å": {"relaxed_crystal": {"Os–C": 2.212}, "gas": {"Os–C": 2.206}}, "crystal": {"density_g_per_cm3": 2.506, "short_contacts_between_molecules_Å": {"H···H": 2.09, "C···H": 2.73, "C···C": 3.53, "Os···C": 4.25}, "lowest_optical_modes_at_Γ_cm-1": "27 27 29 30 33 41 42 44 45 52 54 65", "space_group": "P2_12_12_1", "hall_symbol": "P 2ac 2ab", "cell_Å_and_degrees": [5.883, 7.939, 19.773, 90.0, 90.0, 90.0], "fractional_sites": "Os 0.7562 0.6367 0.1330; C 0.5926 0.3291 0.0490; C 0.6372 0.4682 0.9966; C 0.7172 0.3688 0.1147; C 0.8049 0.5956 0.0253; C 0.9557 0.4139 0.1120; C 0.0038 0.5388 0.0619; C 0.8329 0.9055 0.1658; C 0.8834 0.7903 0.2193; C 0.6177 0.8982 0.1334; C 0.7097 0.6813 0.2450; C 0.4451 0.7845 0.1567; C 0.4936 0.6771 0.2128; H 0.6471 0.2050 0.0291; H 0.4092 0.3181 0.0596; H 0.7027 0.4139 0.9487; H 0.4781 0.5341 0.9833; H 0.6643 0.2920 0.1581; H 0.8320 0.7074 0.9936; H 0.0872 0.3685 0.1466; H 0.1741 0.5920 0.0561; H 0.9635 0.9902 0.1460; H 0.0521 0.7903 0.2424; H 0.5853 0.9759 0.0889; H 0.7460 0.5937 0.2861; H 0.2804 0.7774 0.1315; H 0.3675 0.5842 0.2290"}, "gas": {"Os(C6H8)(C6H6)": {"search": "The learned potential OrbMol-v2 relaxed 16 shaken starts, with any groups turned, and no other isomer tried. DFT relaxed the shape that it has in the crystal's start, and the potential's lowest. They ended within 0.3 kJ/mol. One ring was then turned halfway to its next atom and it was relaxed again, which gained under 0.3 kJ/mol, if anything.", "ligand_atoms_at_bonding_distance": "Os has 10 C", "dipole_D": 1.56, "symmetry_within_0.3_Å": {"symmetry_number": 1}, "lowest_modes_cm-1": "31 104 106 141 237 314 341 352 382 398 422 428", "structure_Å": "Os 0.072 0.101 0.055; C -2.200 -1.216 -1.599; C -2.279 -1.905 -0.225; C -1.470 0.115 -1.468; C -1.602 -1.038 0.828; C -1.829 1.021 -0.395; C -1.903 0.379 0.883; C 1.796 1.427 -0.569; C 1.918 0.157 -1.190; C 1.592 1.501 0.845; C 1.910 -1.046 -0.415; C 1.669 0.317 1.643; C 1.792 -0.946 1.008; H -3.211 -1.052 -2.019; H -1.662 -1.849 -2.322; H -3.331 -2.096 0.063; H -1.781 -2.888 -0.253; H -1.220 0.592 -2.424; H -1.463 -1.528 1.800; H -1.939 2.102 -0.507; H -2.072 0.942 1.805; H 1.754 2.331 -1.179; H 1.961 0.093 -2.279; H 1.430 2.470 1.322; H 1.978 -2.019 -0.900; H 1.529 0.372 2.724; H 1.737 -1.857 1.606"}}}, "run_times": ["r²SCAN single point on a molecule, to choose its spin, in VASP (27 atoms): 46 s on 16 vCPUs (AMD EPYC).", "rev-vdW-DF2 relaxation of a crystal and its cell in VASP (108 atoms): 715 s on 16 vCPUs (AMD EPYC).", "rev-vdW-DF2 force constants of a crystal by finite differences in VASP, 21 runs (432 atoms): 2,221 to 5,629 s each on 32 vCPUs (AMD EPYC, Intel Xeon).", "phonons and free energies from the force constants, in Phonopy (108 atoms): 3 s on 4 vCPUs (AMD EPYC).", "single points on a crystal, up to r²SCAN+rVV10, in VASP (108 atoms): 426 s on 16 vCPUs (AMD EPYC).", "single points on a crystal, up to PBE0, in VASP (108 atoms): 1,645 s on 16 vCPUs (AMD EPYC).", "rev-vdW-DF2 single point on a molecule in its crystal's shape, in VASP (27 atoms): 55 s on 16 vCPUs (Intel Xeon).", "a search of a molecule's shapes, with the learned potential OrbMol-v2 (27 atoms): 69 s on 8 vCPUs (AMD EPYC).", "rev-vdW-DF2 relaxation of a molecule in VASP, 3 runs (27 atoms): 472 to 942 s each on 16 vCPUs (AMD EPYC).", "rev-vdW-DF2 force constants of a molecule by finite differences in VASP, 2 runs (27 atoms): 1,597 to 1,668 s each on 16 vCPUs (AMD EPYC, Intel Xeon).", "single points on a molecule, up to r²SCAN+rVV10, in VASP (27 atoms): 244 s on 16 vCPUs (AMD EPYC).", "single points on a molecule, up to PBE0, in VASP (27 atoms): 131 s on 16 vCPUs (AMD EPYC)."]}